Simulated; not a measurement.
{"formula": "PbInS2Br", "space_group": "P2_1/m", "property": "spin–orbit splittings at the band edges", "method": {"name": "r²SCAN with spin–orbit coupling", "program": "dft", "known_error": "In our tests on 11 semiconductors with no atom heavier than tellurium, r²SCAN's split-off energies were typically 5% under the measured ones (in Carrier and Wei, arXiv:cond-mat/0403409), while its gaps are usually too narrow, and its spin splittings have had only one test against measurement (Sakano et al., arXiv:1205.3005)."}, "notes": ["The bands, and so the gap, were made self-consistent with spin–orbit coupling, with no atom moved.", "The crystal has an inversion, which with time reversal keeps every level twofold, so no band's spins are split.", "Coordinates of k are in the reciprocal axes of the conventional cell."], "caution": "The crystal's structure or ground state is in some doubt; see the notes after the results.", "structure": {"cell": {"a": 6.385, "b": 5.531, "c": 8.034, "beta": 83.46}, "sites": [["Pb", "2e", 0.2491, 0.25, 0.0908], ["In", "2e", 0.0856, 0.25, 0.642], ["S", "2e", 0.8917, 0.25, 0.9245], ["S", "2e", 0.9475, 0.25, 0.3699], ["Br", "2e", 0.4764, 0.25, 0.6882]], "relaxed_in": "r²SCAN+rVV10", "starting_structure": "a calculated one from the Alexandria database"}, "values": {"r²SCAN_gap_without_the_coupling_eV": 1.79, "r²SCAN_gap_with_the_coupling_eV": 1.74, "valence_top_at": "near k = (0, 0.35, 0.5)", "conduction_bottom_at": "near k = (0.25, 0, −0.06)", "valence_spin_splitting_meV": 0, "valence_spin_splitting_coefficient_α_eV_Å": 0, "conduction_spin_splitting_meV": 0, "conduction_spin_splitting_coefficient_α_eV_Å": 0}, "ground_state": {"method": "r²SCAN+rVV10", "program": "dft", "energy_above_hull_meV_per_atom": 87, "magnetic_order": "none"}, "notes_on_the_results": {"notes": ["Without the coupling, neither edge is a threefold level that lies clear of the other bands, so no split-off energy is given.", "The remaining notes are on the crystal's structure and ground state.", "The crystal's relaxation moved far from the starting structure.", "Spin–orbit coupling narrows the gap in r²SCAN+rVV10 little, if at all. In our tests on such compounds of Pb, Bi or Po, that gap was typically 20 to 30% narrower than HSE06's, which may itself be too wide."]}, "run_times": {"this_property": ["r²SCAN single point, 2 runs (10 atoms): 9 s (36 k-points) and 20 s (150 k-points) on 4 vCPUs (Intel Xeon).", "r²SCAN single point with band energies (10 atoms, 36 k-points, bands at 94 k-points): 9 s on 16 vCPUs (Intel Xeon).", "r²SCAN single point with band energies, 3 runs (10 atoms, 36 k-points): from 7 s (bands at 10 k-points) to 10 s (bands at 45 k-points) on 4 vCPUs (Intel Xeon), summing to 26 s.", "r²SCAN+SOC single point with band energies (10 atoms, 36 k-points, with a search for the band edges over many further k-points): 12 s on 16 vCPUs (Intel Xeon).", "Together these used 9.3 vCPU-minutes."]}}